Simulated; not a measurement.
{"formula": "Ag2HgSiTe3Se", "space_group": "Cm", "property": "electronic permittivity and Born charges", "method": {"name": "HSE06 perturbation theory, with the ions held, on the structure from r²SCAN+rVV10", "program": "dft", "known_error": "In our tests of HSE06 on 19 crystals without moments, the electronic permittivity was typically 2% from the measured one, and at worst 35% too low."}, "notes": ["The structure's stability wasn't tested in HSE06.", "The values leave out spin–orbit coupling.", "The remaining notes are on the crystal's structure and ground state.", "r²SCAN+rVV10 puts Cu's and Ag's filled d levels too high, so such a compound's gap is typically 0.6 to 1.1 eV too narrow, and can close."], "caution": "Some of these results are doubtful; see the notes after them.", "structure": {"cell": {"a": 8.889, "b": 8.701, "c": 7.447, "beta": 125.55}, "sites": [["Ag", "4b", 0, 0.2259, 0], ["Hg", "2a", 0.4059, 0, 0.4877], ["Si", "2a", 0.9628, 0, 0.532], ["Te", "2a", 0.3158, 0, 0.7897], ["Te", "4b", 0.3719, 0.2748, 0.27], ["Se", "2a", 0.8376, 0, 0.7218]], "relaxed_in": "r²SCAN+rVV10", "starting_structure": "a calculated one from the Open Quantum Materials Database"}, "values": {"electronic_permittivity": null, "refractive_index": null, "principal_refractive_indices": null, "birefringence": null, "reflectance_below_the_gap": null, "electronic_polarisability_Å3_per_formula_unit": null, "electronic_permittivity_tensor": null, "born_charges_e": null}, "ground_state": {"method": "r²SCAN+rVV10", "program": "dft", "energy_above_hull_meV_per_atom": 45, "magnetic_order": "none"}, "notes_on_the_results": {"notes": ["The numbers that follow are only as calculated, and are too unsure to count as results. The response to a field didn't converge with the k-points of our usual mesh, and no finer one was run.", "Electronic permittivity ε∞, with the ions held: 9.17 along b, and from 7.30 to 8.12 in the plane of a and c, with a mean of 8.20. Well below the gap and above the vibrations, the mean gives a refractive index of 2.863, and the birefringence is 0.327.", "Born charges in e, as means over directions: Ag +1.10, Hg +2.58 (principal values +1.31, +2.89 and +3.54), Si +2.45 (principal values +2.13, +2.54 and +2.70), Te1 −1.63 (principal values −2.15, −1.56 and −1.18), Te2 −1.74 (principal values −2.85, −1.36 and −0.99), Se −2.13 (principal values −3.25, −1.60 and −1.55).", "Where the gap without exact exchange is narrow or closed, as it is here, HSE06's electronic permittivity can be far off.", "The remaining notes are on the crystal's structure and ground state.", "The crystal's relaxation moved far from the starting structure."]}, "run_times": {"this_property": ["HSE06 single point (8 atoms, 32 k-points): 34 s on 16 vCPUs (AMD EPYC).", "HSE06 DFPT permittivity and Born charges with their ground state (8 atoms, 32 k-points): 16 min on 16 vCPUs (AMD EPYC).", "Together these used 4.5 vCPU-hours."]}}